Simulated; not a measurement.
{"material": "amorphous Si₆₃Y₃₇ oxynitride with 32% N", "family": "silicate glasses and oxynitrides", "design": {"base": "Si", "second": "Y", "second_percent": 37, "third": null, "third_percent": 0, "fourth": null, "fourth_percent": 0, "nitrogen": 32}, "nominal_atomic_percent": {"N": 19.52, "O": 41.49, "Si": 24.56, "Y": 14.43}, "method": "One cell of this glass, which learned potentials quenched from the melt and DFT then relaxed. One cell's values scatter about the glass's. Springs kept the hot anions from pairing. So fast a quench leaves more disorder than a real glass has, and the composition may really crystallise or unmix. VASP then calculated the cells in r²SCAN+rVV10 at one k-point, without spin. A cell counts as relaxed if no force is over 0.15 eV/Å. A learned potential proposes how the ions follow a strain or a field, and directions in which it slides are pinned. That can leave one cell's modulus a fifth too high. The moduli are Voigt's averages, an upper bound. Neighbours are counted within 1.32 times the cation's usual distance to its three nearest anions, and their means are over the cations. The mean bond length averages each kind of bond's median. The formation energy is from the elements' crystals and molecules, whose runs had their own cutoff and k-meshes, with no correction. The electrons' responses are plain r²SCAN's. The spectrum is of independent electrons on a finer mesh, with the empty bands raised by HSE06's shift. Tauc's line is fitted where α is 30,000 to 200,000 per cm, and no gap is given where it ends well below the cells' lowest transitions. The index is at 633 nm, from ε∞ in a finite field, with that spectrum's dispersion.", "check_against_measurements": {"summary": "Against measurements on dense films and bulk glasses of oxides and oxynitrides, this method's mean error, and its root-mean-square error in a change, were: density 1% low and 5% (45 cases); Young's modulus 18% low and 21% (29 cases); index 1% high and 3% (34 cases); dielectric constant κ 3% low and 37% (76 cases); Tauc gap 13% low and 23% (31 cases, and 1 with no value). Over amorphous materials of all sorts, they were 1% high and 2% for 50 bond lengths, and 1% high and 13% for 53 coordination numbers. No formation energy or thermal conductivity was compared.", "properties": {"density": {"bar": "met", "least_change_taken_as_resolved": "12%"}, "Young's modulus": {"bar": "missed, with an error in a change of 21% (23% among films), against a bar of 11% and 64% for predicting no change", "least_change_taken_as_resolved": "26%"}, "refractive index": {"bar": "missed, with an error in a change of 4.1% among films, against a bar of 3.5% and 19% for predicting no change", "least_change_taken_as_resolved": "7%"}, "dielectric constant κ": {"bar": "missed, with an error in a change of 37% (45% among films), against a bar of 15% and 90% for predicting no change", "least_change_taken_as_resolved": "45%"}, "Tauc gap": {"bar": "missed, with an error in a change of 23%, against a bar of 9% and 39% for predicting no change", "least_change_taken_as_resolved": "26%"}, "mean bond length": {"bar": "missed, with an error in a change of 2.7% among films, against a bar of 2% and 22% for predicting no change", "least_change_taken_as_resolved": "4%"}, "mean coordination number": {"bar": "missed, with an error in a change of 13% (15% among films), against a bar of 10% and 69% for predicting no change", "least_change_taken_as_resolved": "17%"}}}, "atoms_in_the_cell": {"N": 19, "O": 42, "Si": 24, "Y": 15}, "density_g_per_cm3": 3.914, "youngs_modulus_gpa": 122.288, "mean_coordination": 5.0, "mean_bond_length_angstrom": 2.023, "formation_energy_ev_per_atom": -2.706, "bulk_modulus_gpa": 82.704, "shear_modulus_gpa": 48.776, "failures": [], "structure_from_the_learned_potential": {"cubic_cell_side_angstrom": 10.778, "positions_angstrom": {"N": [[3.211, 0.67, 10.432], [1.321, 2.844, 3.751], [7.884, 3.25, 3.524], [1.418, 5.62, 5.15], [1.839, 3.089, 0.577], [0.97, 5.229, 2.144], [5.925, 4.96, 2.607], [10.153, 2.892, 2.049], [7.884, 3.358, 8.789], [9.328, 1.999, 6.595], [3.818, 6.524, 6.691], [3.709, 1.228, 7.554], [9.874, 4.983, 4.166], [8.645, 0.036, 1.276], [10.443, 3.976, 9.809], [0.347, 7.53, 3.501], [1.814, 5.722, 9.765], [8.009, 8.508, 2.992], [3.051, 0.836, 4.776]], "O": [[0.385, 0.825, 10.639], [8.799, 0.874, 9.122], [5.91, 3.497, 5.188], [3.854, 5.342, 1.182], [5.253, 4.395, 8.333], [3.932, 9.509, 6.829], [1.761, 7.995, 7.66], [6.089, 4.41, 10.659], [1.89, 0.855, 2.039], [5.178, 10.291, 9.135], [3.863, 6.09, 3.952], [0.306, 0.396, 5.249], [0.492, 8.036, 9.882], [8.732, 10.676, 4.444], [6.969, 1.139, 7.303], [5.323, 2.172, 9.548], [2.858, 3.257, 5.968], [2.389, 3.397, 8.705], [6.907, 8.866, 5.368], [5.482, 0.153, 5.551], [5.154, 7.474, 2.088], [10.655, 10.293, 7.567], [8.815, 5.22, 1.646], [9.713, 4.903, 7.258], [10.582, 9.537, 1.945], [6.512, 0.592, 3.079], [7.164, 6.533, 7.445], [3.981, 2.898, 3.308], [8.717, 6.015, 9.469], [2.168, 8.389, 1.374], [6.32, 7.058, 9.984], [1.547, 9.781, 3.615], [6.084, 9.918, 1.08], [1.041, 1.95, 7.166], [7.043, 5.715, 4.821], [6.876, 1.908, 0.846], [2.632, 8.081, 5.252], [8.959, 8.038, 0.581], [3.936, 10.135, 2.579], [3.358, 7.838, 9.596], [8.079, 8.642, 8.668], [9.367, 8.345, 5.559]], "Si": [[9.179, 4.096, 2.844], [2.569, 2.458, 7.4], [7.556, 7.115, 8.918], [2.72, 0.082, 3.259], [8.31, 9.113, 4.566], [10.612, 0.895, 6.71], [6.993, 0.431, 1.516], [1.011, 3.541, 2.145], [1.848, 1.334, 0.389], [6.212, 3.525, 9.315], [3.188, 8.069, 6.84], [4.571, 5.974, 2.485], [2.867, 2.564, 4.392], [0.526, 5.871, 3.662], [1.08, 8.606, 2.496], [4.336, 0.898, 9.187], [1.388, 4.058, 9.889], [2.869, 6.389, 5.194], [3.995, 0.297, 6.119], [8.958, 9.199, 1.746], [1.813, 7.352, 9.263], [9.237, 4.558, 8.775], [6.684, 4.328, 3.973], [8.288, 1.843, 7.922]], "Y": [[4.291, 5.802, 9.877], [10.443, 0.856, 3.127], [7.21, 1.576, 4.98], [5.594, 5.284, 6.451], [5.738, 9.314, 3.413], [9.946, 9.83, 9.671], [4.031, 9.352, 0.398], [0.613, 9.004, 5.582], [5.056, 3.16, 1.462], [10.578, 6.25, 0.476], [8.824, 6.269, 5.777], [0.29, 3.751, 5.704], [6.488, 9.803, 7.455], [9.126, 2.174, 0.14], [7.199, 6.639, 1.34]]}}, "structure_relaxed_by_dft": {"cubic_cell_side_angstrom": 10.771, "positions_angstrom": {"N": [[3.222, 0.671, 10.438], [1.329, 2.857, 3.753], [7.885, 3.232, 3.529], [1.394, 5.652, 5.15], [1.847, 3.093, 0.576], [0.972, 5.224, 2.143], [5.914, 4.935, 2.608], [10.16, 2.878, 2.054], [7.879, 3.363, 8.776], [9.322, 1.999, 6.598], [3.799, 6.513, 6.7], [3.721, 1.243, 7.552], [9.867, 4.977, 4.159], [8.639, 0.034, 1.29], [10.434, 3.981, 9.808], [0.328, 7.528, 3.46], [1.811, 5.727, 9.755], [8.014, 8.492, 3.002], [3.04, 0.839, 4.781]], "O": [[0.382, 0.841, 10.632], [8.777, 0.868, 9.113], [5.893, 3.481, 5.187], [3.85, 5.319, 1.18], [5.253, 4.406, 8.33], [3.91, 9.513, 6.863], [1.734, 7.986, 7.64], [6.105, 4.429, 10.662], [1.893, 0.862, 2.035], [5.197, 10.301, 9.137], [3.858, 6.057, 3.96], [0.313, 0.406, 5.247], [0.479, 8.034, 9.87], [8.722, 10.67, 4.445], [6.94, 1.158, 7.291], [5.309, 2.198, 9.567], [2.864, 3.271, 5.965], [2.404, 3.404, 8.711], [6.911, 8.837, 5.382], [5.47, 0.12, 5.542], [5.147, 7.454, 2.083], [10.669, 10.292, 7.571], [8.807, 5.195, 1.634], [9.702, 4.916, 7.256], [10.584, 9.531, 1.911], [6.49, 0.588, 3.075], [7.148, 6.523, 7.435], [3.984, 2.866, 3.29], [8.689, 6.007, 9.476], [2.18, 8.382, 1.355], [6.292, 7.078, 9.962], [1.548, 9.777, 3.604], [6.096, 9.894, 1.084], [1.049, 1.964, 7.168], [7.043, 5.692, 4.816], [6.875, 1.905, 0.84], [2.657, 8.088, 5.24], [8.935, 8.026, 0.579], [3.942, 10.122, 2.577], [3.353, 7.844, 9.549], [8.089, 8.631, 8.655], [9.381, 8.35, 5.568]], "Si": [[9.174, 4.077, 2.84], [2.579, 2.471, 7.402], [7.541, 7.112, 8.906], [2.726, 0.086, 3.252], [8.311, 9.102, 4.573], [10.612, 0.904, 6.713], [6.99, 0.427, 1.517], [1.023, 3.538, 2.145], [1.853, 1.339, 0.388], [6.218, 3.538, 9.313], [3.188, 8.063, 6.852], [4.566, 5.953, 2.488], [2.868, 2.564, 4.392], [0.519, 5.877, 3.655], [1.085, 8.604, 2.477], [4.339, 0.908, 9.187], [1.388, 4.063, 9.891], [2.863, 6.39, 5.199], [3.99, 0.294, 6.121], [8.95, 9.185, 1.75], [1.798, 7.352, 9.244], [9.226, 4.56, 8.773], [6.679, 4.307, 3.97], [8.271, 1.845, 7.913]], "Y": [[4.27, 5.796, 9.866], [10.44, 0.839, 3.126], [7.185, 1.562, 4.968], [5.579, 5.27, 6.437], [5.736, 9.29, 3.422], [9.937, 9.824, 9.668], [4.06, 9.332, 0.39], [0.626, 9.013, 5.594], [5.045, 3.142, 1.438], [10.564, 6.261, 0.491], [8.811, 6.277, 5.766], [0.296, 3.764, 5.715], [6.502, 9.8, 7.463], [9.13, 2.17, 0.148], [7.183, 6.599, 1.302]]}}, "run_times": ["melt and quench on the learned potential PET-MAD-S 1.6 (with VASP's single points, to correct its pressure), 6 runs (100 atoms): 6,343 to 9,828 s each on 4 vCPUs (AMD EPYC).", "r²SCAN+rVV10 relaxation in VASP, 6 runs (100 atoms): 350 to 735 s each on 16 vCPUs (AMD EPYC, Intel Xeon).", "r²SCAN response to a field in VASP, 4 runs (100 atoms): 838 to 1,908 s each on 16 vCPUs (AMD EPYC, Intel Xeon).", "r²SCAN+rVV10 force constants in VASP, 4 runs (100 atoms): 609 to 741 s each on 16 vCPUs (AMD EPYC).", "r²SCAN+rVV10 elastic constants in VASP, 6 runs (100 atoms): 901 to 1,530 s each on 16 vCPUs (AMD EPYC, Intel Xeon).", "HSE06 levels in VASP, 4 runs (100 atoms): 186 to 265 s each on 16 vCPUs (AMD EPYC).", "r²SCAN optical spectrum in VASP, 4 runs (100 atoms): 461 to 823 s each on 16 vCPUs (AMD EPYC, Intel Xeon)."]}